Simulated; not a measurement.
{"formula": "SrCoRhAs2", "space_group": "I-4m2", "property": "relaxed structure and formation energy", "method": {"name": "r²SCAN", "program": "dft", "known_error": "On magnetic metals in our tests, it missed measured formation enthalpies by 0.08 eV per atom and volumes by 2% on average. Its competing phases and elements may have used any of our builds. Put on one zero, their energies agreed within 0.13 meV per atom in nine of ten, but about one magnetic run in fifty ended in another state."}, "notes": ["A learned potential took the relaxation's first steps, and DFT finished it. No distortion of lower symmetry was looked for, except any that an order of spins or orbitals brings, so the crystal may be unstable against one.", "The hull is built from a list of measured and predicted phases of these elements, in the same method. Most of those were relaxed by a learned potential and then loosely by DFT, which in a few left the potential's cell as it was.", "In our tests the cohesive energies of 22 transition metals missed by 0.4 eV per atom on average, and a compound carries its elements' errors in proportion.", "The states at the Fermi level are averaged over about 0.1 eV.", "Our list of phases has no other structure of this formula, so none was compared.", "r²SCAN puts the magnetic metals Cr, Fe and Co too low in energy beside many of their compounds, so one that has been made can seem unstable, most of all where that element is among its competing phases. In our tests, the formation energies of CoSb, Co₂P, Zr₂Co, HfCo₂, FeGe, FeSi and Cr₃Si lay about 0.1 to 0.2 eV per atom above measured ones, but those of Pt's alloys with Cr or Fe (CrPt₃, FePt, FePt₃ and Fe₃Pt) lay about as far below.", "r²SCAN can give a metal moments that are too large, or that the real one lacks, and can choose the wrong order."], "structure": {"cell": {"a": 4.082, "c": 11.632}, "sites": [["Sr", "2a", 0, 0, 0], ["Co", "2c", 0, 0.5, 0.25], ["Rh", "2d", 0, 0.5, 0.75], ["As", "4e", 0, 0, 0.358]], "relaxed_in": "r²SCAN", "before_relaxation": {"source": "a calculated one from the Alexandria database", "space_group": "I-4m2", "cell": {"a": 4.071, "c": 11.751}, "sites": [["Sr", "2a", 0, 0, 0], ["Co", "2c", 0, 0.5, 0.25], ["Rh", "2d", 0, 0.5, 0.75], ["As", "4e", 0, 0, 0.3604]]}}, "values": {"formation_energy_eV_per_atom": -0.747, "energy_above_hull_meV_per_atom": 7, "cohesive_energy_eV_per_atom": 4.29, "band_gap_eV": 0.0, "states_at_fermi_level_per_eV_per_atom": 0.43, "unenhanced_sommerfeld_coefficient_mJ_per_K2_per_mol_of_atoms": 1.0, "density_g_per_cm3": 6.84, "volume_Å3_per_atom": 19.38, "magnetic_order": "antiferromagnetic", "kind_of_order_is_decided_in_this_method": true, "net_moment_μB_per_formula_unit": 0.0, "dimensions_of_bonding": 3, "is_polar": false, "nearest_neighbours_Å": {"Co–As": 2.4, "Rh–As": 2.4, "Sr–As": 3.33}, "neighbours": {"Sr": "8 As at 3.33 Å [SrAs₈ cube]", "Co": "4 As at 2.40 Å and 4 Rh at 2.89 Å [CoAs₄ tetrahedron, angles 106 to 117°]", "Rh": "4 As at 2.40 Å and 4 Co at 2.89 Å [RhAs₄ tetrahedron, angles 106 to 117°]", "As": "2 Co at 2.40 Å, 2 Rh at 2.40 Å and 4 Sr at 3.33 Å"}, "shortest_distances_of_other_pairs_Å": {"Sr–Co": 3.55, "Sr–Rh": 3.55}, "lowest_mixture_of_other_formulas": [{"formula": "SrRh2As2", "space_group": "I4/mmm", "share_of_atoms": 0.333, "formation_energy_eV_per_atom": -0.89, "structure_is_from": "the Materials Project"}, {"formula": "SrAs", "space_group": "P-62m", "share_of_atoms": 0.267, "formation_energy_eV_per_atom": -1.291, "structure_is_from": "the Materials Project"}, {"formula": "RhAs2", "space_group": "P2_1/c", "share_of_atoms": 0.2, "formation_energy_eV_per_atom": -0.568, "structure_is_from": "the Materials Project"}, {"formula": "Co", "share_of_atoms": 0.2}], "energy_above_that_mixture_meV_per_atom": 7}, "notes_on_the_results": {"notes": ["Through its 8 As, Sr shares faces with 4 Sr, edges with 4 Sr, 4 Co and 4 Rh, and corners with 8 Co and 8 Rh. Through its 4 As, Co shares edges with 4 Sr and 4 Rh, and corners with 8 Sr and 4 Co (Co–As–Co 117°). Through its 4 As, Rh shares edges with 4 Sr and 4 Co, and corners with 8 Sr and 4 Rh (Rh–As–Rh 117°).", "The formation energy is relative to fcc Sr (ferromagnetic in r²SCAN, unlike the real metal; the moments lower that metal by about 8 meV per Sr atom), ferromagnetic fcc Co (lower in r²SCAN than its usual form), fcc Rh and black As (not its usual form)."]}, "run_times": {"relaxation_and_ground_state": ["The learned potential PET-OMat, first guess at the structure, which DFT may not use (5 atoms): 12 s on 4 vCPUs (AMD EPYC).", "r²SCAN single point, 7 runs: from 9 s (5 atoms, 512 k-points, light settings) to 51 s (10 atoms, 256 k-points, spin-polarised, light settings) on 4 vCPUs (AMD EPYC), summing to 2.8 min.", "r²SCAN single point, 2 runs (10 atoms, spin-polarised): 16 s (288 k-points, light settings) and 17 s (432 k-points) on 16 vCPUs (AMD EPYC).", "r²SCAN relaxation (5 atoms, 400 k-points, spin-polarised, 6 steps): 31 s on 4 vCPUs (AMD EPYC).", "r²SCAN relaxation, 2 runs (spin-polarised, 5 steps): 15 s (5 atoms, 864 k-points) and 20 s (10 atoms, 200 k-points) on 16 vCPUs (AMD EPYC).", "r²SCAN single point with band energies (10 atoms, 432 k-points, bands at 179 k-points, spin-polarised): 37 s on 16 vCPUs (Intel Xeon).", "Together these used 42 vCPU-minutes."]}}